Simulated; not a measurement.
{"formula": "Ti4Ni2O", "space_group": "Fd-3m", "property": "core-level shift in X-ray photoemission", "of": {"line": "Ti 2p", "reference": "titanium, in space group 194"}, "method": {"name": "r²SCAN without spin–orbit coupling, with a core electron lifted to the Fermi level on one atom in a supercell of 28 atoms, and the valence electrons relaxed (ΔSCF), with collinear spins in the supercells of both the crystal and the reference. Our own script subtracts the reference crystal's result", "program": "VASP 6.6.1", "known_error": "Our only tests on magnets were ten lines of Fe, Co, Ni, NiO, Co₃Sn₂S₂, CuBi₂O₄ and VN (to which r²SCAN gives moments), of which divalent Cu's lay 1.5 eV below the measured one, and the others from 0.7 below to 0.4 above, while in ionic oxides without moments most lines were about 1 eV too high. Those tests allowed no spin in the references, or in crystals without moments."}, "notes": ["The sites of Ti are numbered as the structure lists them, and a value without a site is the mean over its atoms.", "A positive shift is a higher binding energy than the reference's. The initial-state part is from the level's depth in the ground state, and the screening part is positive where the hole is screened less well than in the reference. Satellites, vibrations and surfaces are left out.", "The reference was calculated at its measured structure.", "The remaining notes are on the crystal's structure and ground state.", "r²SCAN can give a metal moments that are too large, or that the real one lacks, and can choose the wrong order."], "values": {"binding_energy_from_the_fermi_level_eV": 453.95, "binding_energy_shift_eV": 0.15, "initial_state_part_eV": 0.07, "screening_part_eV": 0.08, "binding_energy_from_the_fermi_level_by_site_eV": {"Ti1": 453.87, "Ti2": 453.98}, "binding_energy_shift_by_site_eV": {"Ti1": 0.07, "Ti2": 0.18}, "initial_state_part_by_site_eV": {"Ti1": -0.33, "Ti2": 0.2}, "screening_part_by_site_eV": {"Ti1": 0.4, "Ti2": -0.02}, "counted_from": "the Fermi level", "reference_counted_from": "the Fermi level"}, "structure": {"origin_choice": 2, "cell": {"a": 11.284}, "sites": [["Ti", "16c", 0, 0, 0], ["Ti", "48f", 0.4416, 0.125, 0.125], ["Ni", "32e", 0.207, 0.207, 0.207], ["O", "16d", 0.5, 0.5, 0.5]], "relaxed_in": "r²SCAN", "starting_structure": "a measured one from the Crystallography Open Database"}, "ground_state": {"method": "r²SCAN", "program": "our DFT code", "energy_above_hull_meV_per_atom": 0, "magnetic_order": "ferromagnetic"}, "notes_on_the_results": {"notes": ["The spins were started in the crystal's ferromagnetic order. The calculated moment on Ti, if it is real, would split the line into a multiplet. That is left out, since the level is averaged over both spins, so a spectrum's tallest peak may lie elsewhere. The hole changes its atom's valence moment from 0.1 to 0.8 μB at Ti1 and from 0.4 to 1.6 μB at Ti2. A real line then has satellites, and this is the energy of its best screened part.", "In the reference, the hole changes its atom's moment from 0.0 to 2.2 μB, which is part of the screening there.", "The level's depth is from the crystal's own cell, and the screening part from two runs of the supercell with the same settings, with the hole and without. There the hole's atom is a species of its own, and the others may have softer PAW files. In the reference, the hole's atom was started with 2 μB, which lasts only with the hole, and the energy with the hole was minimised directly, since mixing can lose that moment. A first run of the crystal's hole at Ti1, continued from the ground state, left its atom with under 1 μB, so a second was made in the same way as the reference's. That one is no lower, so the first is taken. The times include both. A moment can lower a hole's energy by tenths of an eV, so this shift shouldn't be set beside one that was calculated without spin. No other start or filling of the orbitals was tried. With the hole, the reference's other atoms take moments of up to 0.4 μB, so its energy may depend somewhat on the supercell's size."]}, "run_times": {"this_property": ["VASP, r²SCAN ground state with its core levels, 2 runs: 37 s (2 atoms, 6,776 k-points) and 54 min (28 atoms, 7×7×7 k-mesh, spin-polarised) on 16 vCPUs.", "VASP, r²SCAN ΔSCF core-level binding energy from a ground state and a core-hole run, 4 runs (4×4×4 k-mesh, spin-polarised): from 8.8 min (28 atoms) to 47 min (36 atoms) on 16 vCPUs, summing to 1.9 h.", "Together these used 46 vCPU-hours.", "Its runs, timed or not, include those on its reference."]}}